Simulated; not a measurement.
{"formula": "Mg2ZnSe2S", "space_group": "Cmc2_1", "property": "infrared spectrum", "method": {"name": "r²SCAN, from the harmonic vibrations at Γ and the Born charges", "program": "dft", "known_error": "In our tests of r²SCAN on 200 measured infrared and Raman lines of 41 crystals, half of the frequencies were within 1.6% and nine in ten within 7%, soft ones worst, but no intensity was compared with a measurement."}, "notes": ["By symmetry, the optical modes are 8A2, seen in Raman spectra alone; and 9A1 + 7B1 + 9B2, seen in both Raman and infrared spectra.", "Only a few kinds of bond are examined in naming a mode's motion, so it may also stretch others.", "The lines are at their harmonic, transverse frequencies. Stability away from Γ wasn't calculated. Intensities are areas, averaged over directions and for a mole of the formula as it's written. A relative one has the largest as 100, and is null where symmetry forbids the line. Brackets give the direction of the field that is absorbed. Only the main shares of the kinetic energy are given.", "The remaining notes are on the crystal's structure and ground state.", "The gap in r²SCAN is typically 20 to 30% too narrow, by our tests."], "caution": "Some of these results are doubtful; see the notes after them.", "structure": {"cell": {"a": 12.335, "b": 7.063, "c": 6.575}, "sites": [["Mg", "8b", 0.1598, 0.1744, 0], ["Zn", "4a", 0, 0.3483, 0.4813], ["Se", "8b", 0.1596, 0.1752, 0.6086], ["S", "4a", 0, 0.3472, 0.1233]], "relaxed_in": "r²SCAN", "starting_structure": "a calculated one from the Alexandria database"}, "values": {"infrared_active_lines": 25, "strongest_line_cm-1": 264, "its_intensity_km_per_mol": 385, "total_intensity_km_per_mol": 1742, "highest_polar_longitudinal_frequency_cm-1": 377, "lines": [{"frequency_cm-1": 63, "symmetry": "A2", "relative_intensity": null, "raman_active": true, "kinetic_energy": "Se 55%, Zn 26%"}, {"frequency_cm-1": 64, "symmetry": "A1 (∥ c)", "relative_intensity": 0, "raman_active": true, "kinetic_energy": "Se 53%, Zn 24%, Mg 15%"}, {"frequency_cm-1": 98, "symmetry": "A2", "relative_intensity": null, "raman_active": true, "kinetic_energy": "Se 65%, Mg 19%, Zn 16%"}, {"frequency_cm-1": 99, "symmetry": "B2 (∥ b)", "relative_intensity": 0, "raman_active": true, "kinetic_energy": "Se 45%, Zn 41%"}, {"frequency_cm-1": 101, "symmetry": "B1 (∥ a)", "relative_intensity": 0, "raman_active": true, "kinetic_energy": "Se 74%, Mg 24%"}, {"frequency_cm-1": 102, "symmetry": "A1 (∥ c)", "relative_intensity": 0, "raman_active": true, "kinetic_energy": "Zn 56%, Se 26%"}, {"frequency_cm-1": 110, "symmetry": "B2 (∥ b)", "relative_intensity": 0, "raman_active": true, "kinetic_energy": "Se 36%, Zn 35%, Mg 16%"}, {"frequency_cm-1": 111, "symmetry": "A2", "relative_intensity": null, "raman_active": true, "kinetic_energy": "Se 60%, Mg 25%"}, {"frequency_cm-1": 120, "symmetry": "A1 (∥ c)", "relative_intensity": 0, "raman_active": true, "kinetic_energy": "Se 49%, Zn 35%"}, {"frequency_cm-1": 121, "symmetry": "B1 (∥ a)", "relative_intensity": 2, "raman_active": true, "kinetic_energy": "Se 48%, Zn 32%, Mg 15%"}, {"frequency_cm-1": 164, "symmetry": "B2 (∥ b)", "relative_intensity": 1, "raman_active": true, "kinetic_energy": "Se 67%, Zn 30%"}, {"frequency_cm-1": 174, "symmetry": "A2", "relative_intensity": null, "raman_active": true, "kinetic_energy": "Se 36%, S 28%, Mg 19%"}, {"frequency_cm-1": 182, "symmetry": "B1 (∥ a)", "relative_intensity": 0, "raman_active": true, "kinetic_energy": "Se 37%, S 35%, Mg 28%"}, {"frequency_cm-1": 186, "symmetry": "B2 (∥ b)", "relative_intensity": 7, "raman_active": true, "kinetic_energy": "Se 58%, Zn 36%"}, {"frequency_cm-1": 196, "symmetry": "A1 (∥ c)", "relative_intensity": 5, "raman_active": true, "kinetic_energy": "Se 70%, Zn 18%"}, {"frequency_cm-1": 196, "symmetry": "B1 (∥ a)", "relative_intensity": 22, "raman_active": true, "kinetic_energy": "Se 52%, Zn 44%"}, {"frequency_cm-1": 197, "symmetry": "A2", "relative_intensity": null, "raman_active": true, "kinetic_energy": "Se 50%, Zn 37%"}, {"frequency_cm-1": 225, "symmetry": "A1 (∥ c)", "relative_intensity": 0, "raman_active": true, "kinetic_energy": "S 40%, Mg 30%, Zn 27%"}, {"frequency_cm-1": 257, "symmetry": "B2 (∥ b)", "relative_intensity": 0, "raman_active": true, "kinetic_energy": "Mg 32%, S 32%, Zn 27%", "motion": "stretches Zn–S"}, {"frequency_cm-1": 264, "symmetry": "A2", "relative_intensity": null, "raman_active": true, "kinetic_energy": "Mg 76%, Se 24%"}, {"frequency_cm-1": 264, "symmetry": "A1 (∥ c)", "relative_intensity": 100, "raman_active": true, "kinetic_energy": "Mg 76%, Se 23%"}, {"frequency_cm-1": 264, "symmetry": "B1 (∥ a)", "relative_intensity": 2, "raman_active": true, "kinetic_energy": "Mg 76%, Se 24%"}, {"frequency_cm-1": 275, "symmetry": "A1 (∥ c)", "relative_intensity": 0, "raman_active": true, "kinetic_energy": "Mg 77%, Se 22%"}, {"frequency_cm-1": 277, "symmetry": "B1 (∥ a)", "relative_intensity": 47, "raman_active": true, "kinetic_energy": "Mg 88%"}, {"frequency_cm-1": 278, "symmetry": "A2", "relative_intensity": null, "raman_active": true, "kinetic_energy": "Mg 89%"}, {"frequency_cm-1": 279, "symmetry": "B2 (∥ b)", "relative_intensity": 89, "raman_active": true, "kinetic_energy": "Mg 78%, Se 19%"}, {"frequency_cm-1": 283, "symmetry": "B2 (∥ b)", "relative_intensity": 0, "raman_active": true, "kinetic_energy": "Mg 72%, S 18%"}, {"frequency_cm-1": 290, "symmetry": "A1 (∥ c)", "relative_intensity": 46, "raman_active": true, "kinetic_energy": "S 76%, Zn 17%", "motion": "stretches Zn–S"}, {"frequency_cm-1": 294, "symmetry": "B2 (∥ b)", "relative_intensity": 14, "raman_active": true, "kinetic_energy": "S 68%, Mg 20%", "motion": "stretches Zn–S"}, {"frequency_cm-1": 327, "symmetry": "B2 (∥ b)", "relative_intensity": 35, "raman_active": true, "kinetic_energy": "Mg 51%, S 47%", "motion": "stretches Mg–S"}, {"frequency_cm-1": 329, "symmetry": "A1 (∥ c)", "relative_intensity": 9, "raman_active": true, "kinetic_energy": "Mg 54%, S 45%", "motion": "stretches Mg–S"}, {"frequency_cm-1": 334, "symmetry": "A2", "relative_intensity": null, "raman_active": true, "kinetic_energy": "Mg 53%, S 45%", "motion": "stretches Mg–S"}, {"frequency_cm-1": 336, "symmetry": "B1 (∥ a)", "relative_intensity": 70, "raman_active": true, "kinetic_energy": "Mg 51%, S 48%", "motion": "stretches Mg–S"}]}, "ground_state": {"method": "r²SCAN", "program": "dft", "energy_above_hull_meV_per_atom": 30, "magnetic_order": "none"}, "notes_on_the_results": {"notes": ["The second strongest line, at 279 cm⁻¹, is 89% as strong as the strongest, so a small error could make them change places.", "The Born charges, as means over directions and each element's atoms, are 1.94 for Mg, 1.99 for Zn, −1.91 for Se and −2.05 for S."]}, "run_times": {"this_property": ["r²SCAN DFPT Γ-point phonons, permittivity and Born charges with their ground state (12 atoms, 36 k-points, further k-points of its own for the field's response): 40 s on 16 vCPUs (AMD EPYC)."]}}